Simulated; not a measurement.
{"formula": "CdZn4Te4S", "space_group": "Imm2", "property": "point defect", "of": {"defect": "Te vacancy", "site": ["Te", "4d", 0, 0.1009, 0.3018]}, "method": {"name": "HSE06 supercell at one k-point, with the atoms held where r²SCAN+rVV10 left them after a search in PBEsol, and corrected for its size", "program": "VASP 6.6.1, with our DFT code for the band gap and the permittivities, and pydefect 0.10.1 for the correction", "known_error": "Seven anion vacancies' levels were 0.5 eV from measured ones on average."}, "notes": ["Charges from +2 to −4 were calculated, in a supercell of 50 atoms whose images lie 10.5 Å apart. There, at one mean-value k-point, away from Γ, VASP relaxed 20 defect structures with PBEsol, and then, with r²SCAN+rVV10, the best at each charge that the defect held. A relaxation stops, often at its first step in the second functional, once it is predicted to gain under 4 meV more in the first or 8 meV in the second, and that gain is counted. One that runs out of steps may have up to 50 meV left. The size correction (after Kumagai and Oba) uses a static permittivity of 10.2 to 10.3 by axis. Of two sites it is on the one that is lowest at a charge of +2, by 0.02 eV in PBEsol. Its other charges were started only there, and on another site its levels may differ.", "Only the nearest neighbours are listed, so longer bonds may be left out.", "The remaining notes are on the crystal's structure and ground state.", "The gap in r²SCAN+rVV10 is typically 20 to 30% too narrow, by our tests.", "With spin–orbit coupling a gap in r²SCAN+rVV10 is usually too narrow, so it needn't be nearer the real one than the gap without."], "structure": {"cell": {"a": 4.276, "b": 21.19, "c": 6.039}, "sites": [["Cd", "2a", 0, 0, 0], ["Zn", "4d", 0, 0.2031, 0.0543], ["Zn", "4d", 0, 0.4078, 0.0528], ["Te", "4d", 0, 0.1009, 0.3018], ["Te", "4d", 0, 0.3045, 0.3023], ["S", "2b", 0, 0.5, 0.2638]], "relaxed_in": "r²SCAN+rVV10", "starting_structure": "a calculated one, made by putting other elements into a structure from the Materials Project or the Crystallography Open Database and relaxing it with the learned potential PET-OMat"}, "values": {"host_band_gap_eV": 2.01, "stable_charges": [2, 0, -2], "transition_levels": [{"charges": "+2/0", "above_valence_band_eV": 0.84, "below_conduction_band_eV": 1.17}, {"charges": "0/-2", "above_valence_band_eV": 1.66, "below_conduction_band_eV": 0.35}]}, "ground_state": {"method": "r²SCAN+rVV10", "program": "our DFT code", "energy_above_hull_meV_per_atom": 28, "magnetic_order": "none"}, "notes_on_the_results": {"notes": ["VASP then ran HSE06 on five of the defect's structures and on the perfect cell, with the atoms held. Those are the states that were stable in r²SCAN or might become so, and the hybrid hasn't tested any other charge. The valence-band top is the perfect cell's highest level, moved by r²SCAN's step from its k-point to the true top, and the gap of 2.0 eV is HSE06's by our DFT code. These values leave out spin–orbit coupling, which narrows the ground state's gap by 0.20 eV.", "As the Fermi level rises through the gap, the defect's charge goes from +2 to 0, then −2. (+2/0) lies 0.84 eV above the valence-band top and 1.17 eV below the conduction-band bottom. It takes more than one electron at once (negative U), and there the charge +1 lies 0.39 eV higher. (0/−2) lies 1.66 eV above the valence-band top and 0.35 eV below the conduction-band bottom. It takes more than one electron at once (negative U), and there the charge −1 lies 0.29 eV higher.", "Counting from the valence-band top, the study from r²SCAN+rVV10's energies, in the same gap, has (+2/0) at 0.70 eV; (0/−2) at 1.52 eV.", "At a charge of +2, its 3 nearest Zn (at first 2.63 Å away) move about 0.55 Å outwards, and its nearest Cd (at first 2.81 Å away) moves about 0.5 Å outwards. At a charge of 0, one Cd atom nearby moves 1.0 Å towards the site, and then has 1 Zn at 2.66 Å, 2 S at 2.86 Å and 1 Te at 3.01 Å. At a charge of −2, its 3 nearest Zn (at first 2.63 Å away) move about 0.55 Å inwards, and its nearest Cd (at first 2.81 Å away) moves about 0.8 Å inwards."]}, "run_times": {"this_property": ["Our DFT code, r²SCAN single point (10 atoms, 36 k-points): 5 s on 4 vCPUs (AMD EPYC 9R45).", "Our DFT code, r²SCAN single point (10 atoms, 200 k-points): 8 s on 16 vCPUs (Intel Xeon).", "Our DFT code, r²SCAN single point with band energies, 3 runs (10 atoms): from 15 s (36 k-points, bands at 4 k-points) to 32 s (36 k-points, bands at 60 k-points) on 4 vCPUs (Intel Xeon), summing to 68 s.", "Our DFT code, HSE06 single point with band energies (10 atoms, 48 k-points, bands at 1 k-point): 57 s on 16 vCPUs (AMD EPYC).", "Our DFT code, r²SCAN DFPT Γ-point phonons, permittivity and Born charges with their ground state (10 atoms, 64 k-points, 432-point k-mesh for the density and further k-points of its own for the field's response): 7 s on one H100 GPU.", "pydefect, finite-size charge corrections, 27 runs: 2 to 4 s each on 4 vCPUs, summing to 61 s.", "Its runs, timed or not, include those on the perfect crystal, and the semilocal search for the defect's structures."]}}